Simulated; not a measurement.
{"molecule": "HfI3", "what": "How hafnium triiodide ionises, takes up an electron and breaks into ions, in the gas", "formula": "HfI3", "about": "Each species is calculated as one molecule in vacuum, in its lowest form found. Molecules are chosen to fill series, and some have never been made.", "series": ["The ions of MI3, in the gas", "The ions of HfX3, in the gas", "The ions of HfCl₃₋ₙIₙ, in the gas", "The ions of HfIₙ, in the gas", "The ions of HfI₃₋ₙ(NMe2)ₙ, in the gas", "Ions by the loss of I from MI3, in the gas", "Ions by the loss of X from HfX3, in the gas", "Ions by the loss of I from HfIₙ, in the gas"], "method": {"program": "PySCF 2.15.1, with density fitting. Our own code converges most of its orbitals, by direct minimisation, moves the atoms, and does some of its sums in a faster order.", "structures": "Relaxed in ωB97X-D3(BJ) and def2-TZVP (def2-SVP on C and H past 12 atoms), with core potentials beyond Kr, and with diffuse s and p functions for an anion. Differences of its forces gave the harmonic vibrations. Hirshfeld's charges and spins rest on spherical, spin-restricted Hartree–Fock atoms in their ground configurations, with fractional fillings.", "search": "A neutral's shapes, conformers and spins were searched with the learned potential OrbMol-v2, and then with DFT. Each ion was relaxed in its likely spins, first in def2-SVP, from the neutral's structure, from forms that the potential proposed and, with up to 8 atoms, from stretched and bent ones. It's the lowest form that any start reached, even if its bonds changed. Other isomers weren't searched for, and may lie lower.", "energies": "Differences of single points on those structures, with all electrons and scalar relativity (X2C), in x2c-TZVPPall with diffuse s, p and d functions (on H, x2c-TZVPall with a diffuse s). Each electronic state is the lowest found in ωB97X-D3(BJ), and the other methods start from it. Open shells are unrestricted, and so is a singlet where that was found to lower it. The main method is ωB97M-V, whose VV10 term is added after convergence, and B2GP-PLYP is a double hybrid. Each species has the spin that is lowest in ωB97M-V, unless all three other functionals put another lower. PBE0, and r²SCAN more so, tend to spread a hole or an extra electron too widely, which makes such ions too stable. An anion counts only if it holds its electron, in ωB97M-V and at its own structure, since the energy of one that doesn't depends on the basis.", "CCSD(T)": "On BHandHLYP's determinant of the same state, in x2c-QZVPPall with diffuse s to f functions (on H, x2c-TZVPPall with diffuse s and p). The empty orbitals are cut to the natural ones with fillings over about 10⁻⁴, and MP2 adds the rest. The valence is correlated, with the outer core of groups 1 to 12 and the filled d shell of groups 13 and 14. It isn't extrapolated to a complete basis.", "shared_terms": "Every method's value includes the same spin–orbit shift, from two-component X2C with Boettger's screening, in a split-valence basis, with 30% exact and 70% non-collinear Slater exchange, whose spin part is scaled where a transition metal's spin would otherwise change. In tests that scaling itself lowered a state by up to 0.14 eV (2% of an ionisation energy), and which states had it isn't recorded. The shift can also miss much of a degenerate level's lowering, which matters most in small radicals of heavy metals. Adiabatic values and thresholds are for 0 K, with the same unscaled zero-point energies. Vertical ones have none. An affinity is positive where the anion lies below the neutral.", "neutrals_whose_search_was_refined_in_PBE0-D3(BJ)_in_dft": ["HfI3", "HfI2"]}, "checks_against_measurements": ["On 24 measured vertical ionisation energies of transition metals' compounds (d⁰ and d¹⁰ halides and oxides, metallocenes and two carbonyls), ωB97M-V is off by a mean of 0.22 eV (2.3%), which passes the limit of 5% that was set beforehand, as do its trends. It had no case like this one, so this counts as unchecked.", "On 23 measured adiabatic ionisation energies of transition metals' compounds (small oxides, carbonyls, Cp compounds and three monofluorides), ωB97M-V is off by a mean of 0.22 eV (2.9%), which passes the limit of 5% that was set beforehand, as do its trends. It had no case like this one, so this counts as unchecked.", "On 36 measured adiabatic electron affinities of transition metals' compounds (mostly oxides and carbonyls, with only two halides), ωB97M-V is off by a mean of 0.20 eV (9.8%), which passes the limit of 12% that was set beforehand, as do its trends. It had no case like this one, so this counts as unchecked.", "On 14 measured vertical detachment energies (two thirds of them of metal halides' closed-shell anions), ωB97M-V is off by a mean of 0.13 eV (2.7%), but that is too few to judge. It gave no value for 1 more. Its mean signed error is -2.0%, and its largest is 0.22 eV. Its differences between related molecules are 17% off, and 5 of the 5 that are clearly not zero have the right sign. The other methods' mean errors are PBE0-D3(BJ) 11.1% on 14, r²SCAN-D4 15.0% on 14, B2GP-PLYP-D3(BJ) 5.4% on 14, CCSD(T) 1.2% on 14.", "On 16 measured thresholds of dissociative ionisation (of halomethanes, three hydrides and three carbonyls), ωB97M-V is off by a mean of 0.25 eV (2.1%), which passes the limit of 3% that was set beforehand, as do its trends. It had no case like this one, so this counts as unchecked.", "Vertical affinities and the other thresholds have no check of their own."], "check_of_the_search": "120 of these molecules, of up to 25 atoms, were drawn at random and calculated again from other starts, with twice the search. Of 63 main-group ones, 59 kept their ionisation energies and adiabatic affinity within 0.05 eV (about 0.5% of an ionisation energy), and in 1 a value changed by over 0.2 eV or only one search found the ion. Of 57 with a transition metal, 54 kept their ionisation energies and adiabatic affinity within 0.05 eV (about 0.5% of an ionisation energy), and in none a value changed by over 0.2 eV or only one search found the ion.", "check_in_a_second_code": "Psi4 1.11 repeated ωB97M-V's single points for 56 small molecules drawn at random, from its own first guess and with no search for the electronic state. Of 99 adiabatic ionisation energies and affinities, 88 agree within 0.02 eV (about 0.2% of an ionisation energy, or 1% of an affinity), and 9 differ by over 0.1 eV. In 8 of those Psi4's total energies are the higher, as they would be if it stopped in a higher state. The median difference is 0.3 meV. ", "doubts": ["ωB97X-D3(BJ)'s bonds from iodine to heavy atoms are often 1 to 2% shorter than PBE0-D3(BJ)'s, and probably too short and stiff. We estimate that this lowers every method's vertical affinity and detachment energy by about 0.05 eV for each iodine, and by up to 0.3 eV (10 to 17%) in SnI4.", "Some of these results are doubtful; see the notes after them."], "ionisation": {"vertical_ionisation_energy": {"eV": {"ωB97M-V": 7.49, "PBE0-D3(BJ)": 7.38, "r²SCAN-D4": 7.42, "B2GP-PLYP-D3(BJ)": 7.26, "CCSD(T)": 7.31}, "agreement": "They agree on its sign, and span 0.23 eV (3% of ωB97M-V's).", "of_which_eV": {"spin–orbit": -0.02}}, "adiabatic_ionisation_energy": {"eV": {"ωB97M-V": 7.39, "PBE0-D3(BJ)": 7.25, "r²SCAN-D4": 7.3, "B2GP-PLYP-D3(BJ)": 7.16, "CCSD(T)": 7.27}, "agreement": "They agree on its sign, and span 0.23 eV (3% of ωB97M-V's).", "of_which_eV": {"zero-point": 0.01, "spin–orbit": -0.03}}, "the_ion's_relaxation_from_the_neutral's_structure_in_ωB97M-V_eV": -0.09, "the_orbital_that_is_emptied_in_ωB97M-V": {"percent_on": {"Hf 5d": 70, "Hf 6s": 22, "beyond the free atoms' filled and partly filled shells": 8}, "rms_radius_Å": 1.5, "without_that_electron_it_is_a": "singlet"}}, "attachment": {"vertical_electron_affinity": {"eV": {"ωB97M-V": 1.36, "PBE0-D3(BJ)": 1.23, "r²SCAN-D4": 1.23, "B2GP-PLYP-D3(BJ)": 1.2, "CCSD(T)": 1.39}, "agreement": "They agree on its sign, and span 0.19 eV (14% of ωB97M-V's).", "of_which_eV": {"spin–orbit": 0.05}}, "adiabatic_electron_affinity": {"eV": {"ωB97M-V": 1.52, "PBE0-D3(BJ)": 1.39, "r²SCAN-D4": 1.4, "B2GP-PLYP-D3(BJ)": 1.32, "CCSD(T)": 1.45}, "agreement": "They agree on its sign, and span 0.20 eV (13% of ωB97M-V's).", "of_which_eV": {"zero-point": 0.01, "spin–orbit": 0.03}}, "anion's_vertical_detachment_energy": {"eV": {"ωB97M-V": 1.66, "PBE0-D3(BJ)": 1.53, "r²SCAN-D4": 1.54, "B2GP-PLYP-D3(BJ)": 1.45, "CCSD(T)": 1.55}, "agreement": "They agree on its sign, and span 0.21 eV (13% of ωB97M-V's).", "of_which_eV": {"spin–orbit": 0.04}}, "the_ion's_relaxation_from_the_neutral's_structure_in_ωB97M-V_eV": -0.17, "the_extra_electron's_orbital_in_the_relaxed_anion_in_ωB97M-V": {"percent_on": {"Hf 5d": 62, "Hf 6s": 28, "I 5p": 4, "beyond the free atoms' filled and partly filled shells": 7}, "rms_radius_Å": 1.9, "note": "One of the two states is a broken-symmetry singlet, which can make this orbital too local.", "without_that_electron_it_is_a": "doublet"}}, "breaking": {"a_threshold_is": "The least energy that an electron has to bring, for two parts at rest in their lowest forms. An ion can appear later than that, since no barrier or rate of breaking is calculated, and attachment happens only at the molecule's resonances, which aren't calculated either. A negative threshold means that the step gives out energy. To break a bond into neutrals or an ion pair, an electron usually has to excite the molecule first, which can take several eV more than the energy given. Only the breaks that are listed were calculated, and another, such as one within a ligand or the loss of H2 or HX, may need less.", "breaks": [{"parts": [{"species": "HfI2", "name": "hafnium diiodide", "spins": {"HfI2": "singlet", "HfI2⁺": "doublet", "HfI2⁻": "doublet"}, "in_ωB97M-V_eV": {"adiabatic ionisation energy": 7.43, "adiabatic electron affinity": 1.47}}, {"species": "I", "name": "iodine atom", "spins": {"I": "doublet", "I⁺": "triplet", "I⁻": "singlet"}, "in_ωB97M-V_eV": {"adiabatic ionisation energy": 10.32, "adiabatic electron affinity": 2.92}}], "thresholds": [{"bond dissociation energy at 0 K": "HfI3 → HfI2 + I", "eV": {"ωB97M-V": 3.47, "PBE0-D3(BJ)": 3.78, "r²SCAN-D4": 3.89, "B2GP-PLYP-D3(BJ)": 3.81, "CCSD(T)": 3.61}, "agreement": "They agree on its sign, and span 0.42 eV (12% of ωB97M-V's).", "of_which_eV": {"zero-point": -0.02, "spin–orbit": -0.32}}, {"dissociative ionisation": "e⁻ + HfI3 → HfI2⁺ + I + 2 e⁻", "eV": {"ωB97M-V": 10.9, "PBE0-D3(BJ)": 10.9, "r²SCAN-D4": 10.97, "B2GP-PLYP-D3(BJ)": 10.92, "CCSD(T)": 10.9}, "agreement": "They agree on its sign, and span 0.07 eV (1% of ωB97M-V's).", "of_which_eV": {"zero-point": -0.01, "spin–orbit": -0.3}, "dissociation_energy_of_HfI3⁺_into_these_in_ωB97M-V_eV": 3.5}, {"dissociative ionisation": "e⁻ + HfI3 → HfI2 + I⁺ + 2 e⁻", "eV": {"ωB97M-V": 13.79, "PBE0-D3(BJ)": 14.14, "r²SCAN-D4": 14.27, "B2GP-PLYP-D3(BJ)": 14.08, "CCSD(T)": 13.87}, "agreement": "They agree on its sign, and span 0.48 eV (3% of ωB97M-V's).", "of_which_eV": {"zero-point": -0.02, "spin–orbit": -0.53}, "dissociation_energy_of_HfI3⁺_into_these_in_ωB97M-V_eV": 6.4}, {"dissociative attachment": "e⁻ + HfI3 → HfI2⁻ + I", "eV": {"ωB97M-V": 1.99, "PBE0-D3(BJ)": 2.35, "r²SCAN-D4": 2.52, "B2GP-PLYP-D3(BJ)": 2.3, "CCSD(T)": 2.09}, "agreement": "They agree on its sign, and span 0.53 eV (27% of ωB97M-V's).", "of_which_eV": {"zero-point": -0.02, "spin–orbit": -0.36}, "dissociation_energy_of_HfI3⁻_into_these_in_ωB97M-V_eV": 3.51}, {"dissociative attachment": "e⁻ + HfI3 → HfI2 + I⁻", "eV": {"ωB97M-V": 0.54, "PBE0-D3(BJ)": 0.81, "r²SCAN-D4": 0.88, "B2GP-PLYP-D3(BJ)": 0.9, "CCSD(T)": 0.68}, "agreement": "They agree on its sign, and span 0.36 eV (67% of ωB97M-V's).", "of_which_eV": {"zero-point": -0.02, "spin–orbit": -0.02}, "dissociation_energy_of_HfI3⁻_into_these_in_ωB97M-V_eV": 2.06}, {"ion pair": "e⁻ + HfI3 → HfI2⁺ + I⁻ + e⁻", "eV": {"ωB97M-V": 7.97, "PBE0-D3(BJ)": 7.93, "r²SCAN-D4": 7.96, "B2GP-PLYP-D3(BJ)": 8.0, "CCSD(T)": 7.96}, "agreement": "They agree on its sign, and span 0.07 eV (1% of ωB97M-V's).", "of_which_eV": {"zero-point": -0.01, "spin–orbit": 0.01}}]}], "notes": ["In ωB97M-V the lowest dissociative ionisation here is e⁻ + HfI3 → HfI2⁺ + I + 2 e⁻, at 10.90 eV. It's the lowest in the other methods too.", "In ωB97M-V the lowest dissociative attachment here is e⁻ + HfI3 → HfI2 + I⁻, at 0.54 eV. It's the lowest in the other methods too."]}, "structures": [{"species": "HfI3", "spin": "doublet", "⟨S²⟩_in_ωB97M-V": 0.75, "in_ωB97X-D3(BJ)": {"parts": [{"part": "Hf", "count": 1, "Hirshfeld_charge_e": 0.37, "Hirshfeld_spin": 0.94}, {"part": "I", "count": 3, "distances_Å": {"Hf–I": 2.65}, "Hirshfeld_charge_e": -0.12, "Hirshfeld_spin": 0.02}], "angles_degrees": {"I–Hf–I": [120]}, "zero_point_energy_eV": 0.047, "harmonic_wavenumbers_cm⁻¹": "33 40 42 172 236 236", "atoms_Å": "Hf 0.000 0.000 0.000; I 2.600 0.187 0.473; I -1.338 2.121 -0.856; I -1.253 -2.305 0.369"}}, {"species": "HfI3⁺", "spin": "singlet", "spins_relaxed": ["singlet", "triplet"], "starts_relaxed": {"by the learned potential": 36, "by DFT": 9}, "in_ωB97X-D3(BJ)": {"parts": [{"part": "Hf", "count": 1, "Hirshfeld_charge_e": 0.75}, {"part": "I", "count": 3, "distances_Å": {"Hf–I": 2.579}, "Hirshfeld_charge_e": 0.08}], "angles_degrees": {"I–Hf–I": [112]}, "zero_point_energy_eV": 0.055, "harmonic_wavenumbers_cm⁻¹": "42 52 54 217 264 265", "atoms_Å": "Hf 0.000 0.000 0.000; I 2.526 -0.089 -0.512; I -1.196 1.812 -1.392; I -1.118 -2.309 -0.269"}}, {"species": "HfI3⁻", "spin": "singlet", "⟨S²⟩_in_ωB97M-V": 0.46, "spins_relaxed": ["singlet", "triplet"], "electronic_energies_of_other_low_spins_over_this_one_eV": {"triplet": {"ωB97M-V": 0.11, "PBE0-D3(BJ)": 0.0, "r²SCAN-D4": 0.02, "B2GP-PLYP-D3(BJ)": 0.09}}, "starts_relaxed": {"by the learned potential": 36, "by DFT": 14}, "in_ωB97X-D3(BJ)": {"parts": [{"part": "Hf", "count": 1, "Hirshfeld_charge_e": -0.03, "Hirshfeld_spin": 0.0}, {"part": "I", "count": 2, "distances_Å": {"Hf–I": 2.74}, "Hirshfeld_charge_e": -0.33, "Hirshfeld_spin": 0.0}, {"part": "I", "count": 1, "distances_Å": {"Hf–I": 2.708}, "Hirshfeld_charge_e": -0.31, "Hirshfeld_spin": 0.0}], "angles_degrees": {"I–Hf–I": [103, 127, 129]}, "zero_point_energy_eV": 0.037, "harmonic_wavenumbers_cm⁻¹": "20 29 42 139 171 194", "atoms_Å": "Hf 0.000 0.000 0.000; I 2.643 0.602 0.399; I -1.070 2.370 -0.866; I -1.298 -2.350 0.353"}}], "notes_on_the_results": {"doubts": ["The spin–orbit shift, which is only rough for a transition metal's ions, is 0.53 eV for e⁻ + HfI3 → HfI2 + I⁺ + 2 e⁻ (and over 0.3 eV for 2 more thresholds).", "The triplet of HfI3⁻ lies too close to its singlet to be sure of its spin.", "In ωB97M-V, HfI3⁻ is a mixture of spins (⟨S²⟩ is 0.46, against 0.00 for a pure singlet), and no energy is corrected for that.", "In ωB97M-V, HfI2 is a mixture of spins (⟨S²⟩ is 0.25, against 0.00 for a pure singlet), and no energy is corrected for that.", "In ωB97M-V, HfI3⁻ at the neutral's structure is a mixture of spins (⟨S²⟩ is 0.19, against 0.00 for a pure singlet), and no energy is corrected for that."]}, "run_times": ["ωB97X-D3(BJ) relaxations of a neutral species, with its vibrations, and its single points in four functionals and with spin–orbit coupling, and its ions at that structure, its Hartree–Fock orbitals and its dipole in small fields, in PySCF, 2 runs (3 to 4 atoms): 637 to 1,401 s each on 8 vCPUs (AMD EPYC).", "CCSD(T) in a quadruple-zeta basis, in PySCF, 6 runs (4 atoms): 222 to 570 s each on 16 vCPUs (AMD EPYC).", "search over the ions' shapes, conformers and spins, with the learned potential OrbMol-v2, 2 runs (3 to 4 atoms): 15 to 16 s each on 4 vCPUs (AMD EPYC).", "ωB97X-D3(BJ) relaxations of a cation, with its vibrations, and its single points in four functionals and with spin–orbit coupling, in PySCF, 2 runs (3 to 4 atoms): 237 to 820 s each on 8 vCPUs (AMD EPYC, Intel Xeon).", "ωB97X-D3(BJ) relaxations of an anion, with its vibrations, and its single points in four functionals and with spin–orbit coupling, in PySCF, 2 runs (3 to 4 atoms): 801 to 1,814 s each on 8 vCPUs (AMD EPYC).", "CCSD(T) in a quadruple-zeta basis, in PySCF, 3 runs (3 atoms): 272 to 779 s each on 8 vCPUs (AMD EPYC).", "ωB97X-D3(BJ) relaxations of a neutral species, with its vibrations, and its single points in four functionals and with spin–orbit coupling, and its ions at that structure, its Hartree–Fock orbitals and its dipole in small fields, in PySCF (1 atoms): 43 s on 4 vCPUs (AMD EPYC).", "CCSD(T) in a quadruple-zeta basis, in PySCF, 3 runs (1 atoms): 11 to 45 s each on 4 vCPUs (AMD EPYC).", "ωB97X-D3(BJ) relaxations of a cation, with its vibrations, and its single points in four functionals and with spin–orbit coupling, in PySCF (1 atoms): 61 s on 4 vCPUs (AMD EPYC).", "ωB97X-D3(BJ) relaxations of an anion, with its vibrations, and its single points in four functionals and with spin–orbit coupling, in PySCF (1 atoms): 39 s on 4 vCPUs (AMD EPYC).", "a repeat of two charges' ωB97M-V single points, for the orbital between them, in PySCF, 2 runs (4 atoms): 65 to 116 s each on 8 vCPUs (Intel Xeon)."]}